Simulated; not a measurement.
{"formula": "Sc7Rh2Te2", "space_group": "Imm2", "property": "Bader charges", "method": {"name": "r²SCAN, with Bader's analysis of the density", "program": "our DFT code", "known_error": "In our tests on over 100 crystals, our DFT code's and VASP's mean charges of an element differed by 0.01 e in the median, and by about 0.3 e at most, in perchlorates, where our DFT code's match a calculation with all the electrons."}, "notes": ["Sites are numbered by element in the order of the structure's list, and are given only where an element's atoms differ by 0.05 e or more.", "A Bader charge is not an oxidation state: in a salt it's usually smaller, and in an alloy it also counts how the atoms share the space.", "Our own script averages the atoms' charges, and gives any maximum of the density on a bond between two like atoms of a non-metal or metalloid to those atoms.", "Electrons between the atoms, as in an electride, count as an atom's unless the density has a maximum there.", "The values leave out spin–orbit coupling."], "values": {"mean_charges_e": {"Sc": 1.35, "Rh": -3.06, "Te": -1.66}, "charges_of_unlike_sites_e": {"Sc1": 1.15, "Sc2": 1.42, "Sc3": 1.35, "Sc4": 1.38, "Te1": -1.59, "Te2": -1.72}, "mean_basin_volumes_Å3": {"Sc": 13.7, "Rh": 36.8, "Te": 36.3}}, "structure": {"cell": {"a": 3.734, "b": 14.591, "c": 8.899}, "sites": [["Sc", "2a", 0, 0, 0], ["Sc", "4d", 0, 0.132, 0.414], ["Sc", "4d", 0, 0.3154, 0.629], ["Sc", "4d", 0, 0.3534, 0.2667], ["Rh", "4d", 0, 0.2366, 0.9375], ["Te", "2a", 0, 0, 0.6633], ["Te", "2b", 0, 0.5, 0.7628]], "relaxed_in": "r²SCAN", "starting_structure": "a calculated one from the Alexandria database"}, "ground_state": {"method": "r²SCAN", "program": "our DFT code", "energy_above_hull_meV_per_atom": 4, "magnetic_order": "none"}, "run_times": {"this_property": ["Our DFT code, r²SCAN single point with Bader charges (11 atoms, 432 k-points): 21 s on 16 vCPUs (AMD EPYC)."]}}